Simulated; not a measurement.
{"formula": "Cu2ZnSnSeS3", "space_group": "P1", "property": "point defect", "of": {"defect": "Cu vacancy", "site": ["Cu", "1a", 0.2061, 0.736, 0.4715]}, "method": {"name": "HSE06 supercell at one k-point, with the atoms held where r²SCAN left them after a search in PBEsol, and corrected for its size", "program": "VASP 6.6.1, with our DFT code for the band gap and the permittivities, and pydefect 0.10.1 for the correction"}, "notes": ["A shallow level's depth isn't the hybrid's own, since the model takes its mass and permittivity from the study in r²SCAN.", "The remaining notes are on the crystal's structure and ground state.", "r²SCAN puts Cu's and Ag's filled d levels too high, so such a compound's gap is typically 0.6 to 1.1 eV too narrow, and can close."], "caution": "Some of these results are doubtful; see the notes after them.", "structure": {"cell": {"a": 5.484, "b": 5.479, "c": 6.722, "alpha": 114.16, "beta": 114.22, "gamma": 89.84}, "sites": [["Cu", "1a", 0, 0, 0], ["Cu", "1a", 0.2061, 0.736, 0.4715], ["Zn", "1a", 0.4732, 0.5179, 0.9916], ["Sn", "1a", 0.7311, 0.2601, 0.4845], ["Se", "1a", 0.5979, 0.1151, 0.7468], ["S", "1a", 0.1143, 0.6496, 0.7428], ["S", "1a", 0.3364, 0.3847, 0.2277], ["S", "1a", 0.8604, 0.8702, 0.2272]], "relaxed_in": "r²SCAN", "starting_structure": "a calculated one from the Materials Project"}, "values": {"host_band_gap_eV": 1.16, "stable_charges": [0, -1], "transition_levels": [{"charges": "0/-1", "above_valence_band_eV": 0.06, "below_conduction_band_eV": 1.1, "kind": "shallow acceptor"}]}, "ground_state": {"method": "r²SCAN", "program": "our DFT code", "energy_above_hull_meV_per_atom": 13, "magnetic_order": "none"}, "notes_on_the_results": {"notes": ["Charges from +1 to −1 were calculated, in a supercell of 48 atoms whose images lie 10.3 Å apart. There, at one mean-value k-point, away from Γ, VASP relaxed seven defect structures with PBEsol, and then, with r²SCAN, the best at each charge that the defect held. A relaxation stops, often at its first step in the second functional, once it is predicted to gain under 4 meV more in the first or 8 meV in the second, and that gain is counted. One that runs out of steps may have up to 50 meV left. The size correction (after Kumagai and Oba) uses a static permittivity of 11.3 to 12.0 by axis, from our DFT code's perturbation theory with r²SCAN. That functional gives this crystal a direct gap of only 0.37 eV, so the permittivity is a rough one, from a coarse k-mesh that avoids the points of high symmetry. Of two sites it is on the one that is lowest at a charge of −1, by 0.01 eV in PBEsol. Its other charges were started only there, and on another site its levels may differ.", "VASP then ran HSE06 on two of the defect's structures and on the perfect cell, with the atoms held. Those are the states that were stable in r²SCAN or might become so, and the hybrid hasn't tested any other charge. The valence-band top is the perfect cell's highest level, moved by r²SCAN's step from its k-point to the true top, and the gap of 1.2 eV is HSE06's by our DFT code. These values leave out spin–orbit coupling, which hardly changes the ground state's gap.", "As the Fermi level rises through the gap, the defect's charge goes from 0 to −1. (0/−1) is shallow: no deeper state of its hole was found, and a hydrogen-like model with a calculated band mass of 0.61 free-electron masses binds it by roughly 0.062 eV. No positive state was found to be stable in the gap.", "Counting from the valence-band top, the study from r²SCAN's energies, in the same gap, has (0/−1) shallow, about 0.062 eV from the valence-band top by a hydrogen-like model.", "At a charge of −1, its 3 nearest S (at first 2.29 Å away) move by under 0.05 Å on average, and its nearest Se (at first 2.44 Å away) moves about 0.1 Å inwards.", "In HSE06 some of the charge is in a band at a charge of 0, so that state is left out.", "These further numbers aren't settled. A state at a charge of 0 isn't counted, since some of the charge is in a band. If it is counted, then by HSE06's own states, at 0 and −1, (0/−1) lies 0.07 eV inside the valence band. The energy of so spread a hole depends on the cell. At its one k-point, the perfect crystal's highest filled level lies 0.34 eV below the valence-band top, and the hole gains up to 0.13 eV by exchange with itself."], "on_the_method": {"known_error": "This sort of defect wasn't checked systematically, but donors' levels deeper than 0.1 eV were 0.3 eV from measured ones on average, and anion vacancies' 0.5 eV."}}, "run_times": {"this_property": ["Our DFT code, r²SCAN single point (8 atoms, 72 k-points): 13 s on 4 vCPUs (AMD EPYC).", "Our DFT code, HSE06 single point with band energies (8 atoms, 100 k-points, bands at 2 k-points): 2.4 min on 16 vCPUs (AMD EPYC).", "Our DFT code, r²SCAN single point with band energies (8 atoms, 160 k-points, bands at 4 k-points): 27 s on 4 vCPUs (AMD EPYC).", "Our DFT code, r²SCAN DFPT permittivity and Born charges with their ground state (8 atoms, 4×4×4 k-mesh): 95 s on 16 vCPUs (AMD EPYC).", "Our DFT code, r²SCAN DFPT Γ-point phonons with their ground state (8 atoms, 4×4×4 k-mesh): 40 s on 16 vCPUs (AMD EPYC).", "pydefect, finite-size charge corrections, 7 runs: 2 to 3 s each on 4 vCPUs, summing to 16 s.", "Its runs, timed or not, include those on the perfect crystal, and the semilocal search for the defect's structures."]}}